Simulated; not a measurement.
{"series": "The resistance of grain boundaries in CoSi (B20): twins by 180° on planes through [1-10]", "what_changes": "twice the plane's angle to (001). A member keeps its usual name, which may be another description of the same boundary.", "about": "These values are gathered from the members' own records, and the series may have further members that aren't given here. A pair of members is compared in the methods that have both. The methods disagree on it if two put it in opposite orders, each by more than any stated margin, and it's otherwise too close to tell if one is within that margin. Signs are counted likewise. A percentage is null where the mean size is within the margin. Agreement between methods doesn't show that they're right.", "quantities": [{"quantity": "the specific resistance at 300 K, in fΩ m²", "methods_and_checks": ["Landauer transmission from plane-wave DFT, in r²SCAN, PBEsol and LDA, across one flat, ordered boundary that r²SCAN relaxed from potentials' proposals. The resistance leaves out the perfect crystals' ballistic one. We found no usable measurement of the resistance of a boundary or fault in such a compound. On elemental metals' clean boundaries this method missed its lab check, as in earlier studies, since real polycrystals resisted up to several times as much."], "members": [{"member": "Σ9 (114) twin boundary, at 38.9°", "note": "In r²SCAN, PBEsol and LDA: a crystal has few channels. In r²SCAN: the program warned of cutoff below recommended. In PBEsol and LDA: the program warned of lost moment. In the transmission's longer slab r²SCAN leaves a force of 0.10 eV/Å on a relaxed atom.", "r²SCAN": 44.7, "PBEsol": 27.4, "LDA": 25.9}, {"member": "Σ11 (113) twin boundary, at 50.5°", "note": "In r²SCAN, PBEsol and LDA: a crystal has few channels. In r²SCAN: the program warned of cutoff below recommended. In PBEsol and LDA: the program warned of lost moment.", "r²SCAN": 49.1, "PBEsol": 33.2, "LDA": 32.3}, {"member": "Σ3 (112) twin boundary, at 70.5°", "note": "In r²SCAN, PBEsol and LDA: a crystal has few channels. In r²SCAN: the program warned of cutoff below recommended. In PBEsol and LDA: the program warned of lost moment.", "r²SCAN": 38.3, "PBEsol": 20.8, "LDA": 19.9}, {"member": "Σ17 (223) twin boundary, at 86.6°", "note": "Few or none of the search's random starts led straight to this form, so a lower one may well exist. In r²SCAN, PBEsol and LDA: a crystal has few channels. In r²SCAN: the program warned of cutoff below recommended. In PBEsol and LDA: the program warned of lost moment.", "r²SCAN": 49.5, "PBEsol": 17.7, "LDA": 17.5}, {"member": "Σ3 (111) twin boundary, at 109.5°", "note": "In r²SCAN, PBEsol and LDA: a crystal has few channels. In r²SCAN, PBEsol and LDA: the program warned of cutoff below recommended. In PBEsol and LDA: the program warned of lost moment. In the transmission's longer slab r²SCAN leaves a force of 0.11 eV/Å on a relaxed atom.", "r²SCAN": 97.4, "PBEsol": 25.2, "LDA": 22.3}, {"member": "Σ9 (221) twin boundary, at 141.1°", "note": "In r²SCAN, PBEsol and LDA: a crystal has few channels. In r²SCAN: the program warned of cutoff below recommended. In PBEsol and LDA: the program warned of lost moment.", "r²SCAN": 43.7, "PBEsol": 26.5, "LDA": 25.8}, {"member": "Σ19 (331) twin boundary, at 153.5°", "note": "In r²SCAN, PBEsol and LDA: a crystal has few channels. In r²SCAN and PBEsol: the program warned of cutoff below recommended. In PBEsol and LDA: the program warned of lost moment.", "r²SCAN": 58.1, "PBEsol": 24.5, "LDA": 23.4}, {"member": "(110) twin boundary, at 180°", "note": "Few or none of the search's random starts led straight to this form, so a lower one may well exist. In r²SCAN, PBEsol and LDA: a crystal has few channels. In r²SCAN, PBEsol and LDA: the program warned of cutoff below recommended. In LDA: the program warned of lost moment.", "r²SCAN": 44.1, "PBEsol": 17.4, "LDA": 20.4}], "agreement": {"margin": 0.02, "all methods": {"on_each_member's_sign": {"agree": 8, "disagree": 0}, "on_each_pair's_order": {"agree": 14, "disagree": 14}}, "PBEsol against r²SCAN": {"on_each_member's_sign": {"agree": 8, "disagree": 0}, "on_each_pair's_order": {"agree": 16, "disagree": 12}, "mean_difference": -29.0, "mean_absolute_difference_as_percent_of_the_mean_size": 54.6, "mean_absolute_difference_in_changes_between_members_as_percent_of_their_mean_size": 104.4}, "LDA against r²SCAN": {"on_each_member's_sign": {"agree": 8, "disagree": 0}, "on_each_pair's_order": {"agree": 15, "disagree": 13}, "mean_difference": -29.7, "mean_absolute_difference_as_percent_of_the_mean_size": 55.9, "mean_absolute_difference_in_changes_between_members_as_percent_of_their_mean_size": 106.2}}}]}